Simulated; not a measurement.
{"formula": "RbTlI2", "space_group": "R-3m", "property": "relaxed structure and formation energy", "method": {"name": "r²SCAN+rVV10", "program": "our DFT code"}, "notes": ["A learned potential took the relaxation's first steps, and DFT finished it. No distortion of lower symmetry was looked for, except any that an order of spins or orbitals brings, so the crystal may be unstable against one.", "The values with spin–orbit coupling rest on a further run, with no atom moved. All the others leave it out. In our tests on six compounds, our DFT code and VASP differed by 0.01 eV per atom on average in the coupling's effect on the formation energy.", "The hull is built from a list of measured and predicted phases of these elements, in the same method. Most of those were relaxed by a learned potential and then loosely by DFT, which in a few left the potential's cell as it was.", "Without spin–orbit coupling, which lowers free atoms of Tl, Pb, Bi and Po, the cohesive energy is too high.", "The formation energy is relative to bcc Rb, hcp Tl and solid I₂.", "Without spin–orbit coupling, the gap in r²SCAN+rVV10 of a halide of Tl or Pb is typically about 10% too narrow.", "With spin–orbit coupling a gap in r²SCAN+rVV10 is usually too narrow, so it needn't be nearer the real one than the gap without."], "caution": "Some of these results are doubtful; see the notes after them.", "values": {"formation_energy_eV_per_atom": -1.2, "energy_above_hull_meV_per_atom": 18, "cohesive_energy_eV_per_atom": 2.72, "band_gap_eV": 3.41, "gap_is_direct": true, "least_direct_gap_eV": 3.41, "density_g_per_cm3": 4.97, "volume_Å3_per_atom": 45.37, "magnetic_order": "none", "formation_energy_with_spin_orbit_eV_per_atom": -1.149, "band_gap_with_spin_orbit_eV": 3.02, "least_direct_gap_with_spin_orbit_eV": 3.02, "dimensions_of_bonding": 3, "is_polar": false, "nearest_neighbours_Å": {"Tl–I": 3.51, "Rb–I": 3.62}, "neighbours": {"Rb": "6 I at 3.62 Å [RbI₆ octahedron]", "Tl": "6 I at 3.51 Å [TlI₆ octahedron]", "I": "3 Tl at 3.51 Å and 3 Rb at 3.62 Å"}, "lowest_mixture_of_other_formulas": [{"formula": "RbI", "space_group": "Fm-3m", "share_of_atoms": 0.5, "formation_energy_eV_per_atom": -1.71, "structure_is_from": "the Materials Project"}, {"formula": "TlI", "space_group": "Cmcm", "share_of_atoms": 0.5, "formation_energy_eV_per_atom": -0.724, "structure_is_from": "the Materials Project"}], "energy_above_that_mixture_meV_per_atom": 18}, "structure": {"cell": {"a": 5.037, "c": 24.784}, "sites": [["Rb", "3a", 0, 0, 0], ["Tl", "3b", 0, 0, 0.5], ["I", "6c", 0, 0, 0.2462]], "relaxed_in": "r²SCAN+rVV10", "before_relaxation": {"source": "a calculated one from the Alexandria database", "space_group": "R-3m", "cell": {"a": 5.157, "c": 25.267}, "sites": [["Rb", "3a", 0, 0, 0], ["Tl", "3b", 0, 0, 0.5], ["I", "6c", 0, 0, 0.2461]]}}, "notes_on_the_results": {"notes": ["Through its 6 I, Tl shares edges with 6 Tl. That count leaves out Rb.", "Another structure of this formula, one from OQMD in space group P4/mmm, lies 1 meV per atom below the crystal, which counts as a tie, and has nearly the same volume.", "No moments survive from a start with parallel spins.", "The band gap is direct, at the zone-boundary point k = (0, 0, 1.5). Here k is in the reciprocal axes of the conventional cell."], "on_the_method": {"known_error": "On compounds with a large volume per atom in our tests, it missed measured formation enthalpies by 0.06 eV per atom and volumes by 1.7% on average. Its competing phases and elements may have used any of our builds. Put on one zero, their energies agreed within 0.13 meV per atom in nine of ten, but about one magnetic run in fifty ended in another state."}}, "run_times": {"relaxation_and_ground_state": ["The learned potential PET-MAD, first guess at the structure, which DFT may not use (4 atoms): 18 s on 4 vCPUs (AMD EPYC).", "Our DFT code, r²SCAN+rVV10 single point, 2 runs (4 atoms): 4 s (32 k-points) and 7 s (49 k-points, spin-polarised) on 4 vCPUs (Intel Xeon).", "Our DFT code, r²SCAN+rVV10 relaxation, 2 runs (4 atoms): 12 s (49 k-points, 6 steps) and 23 s (256 k-points, 3 steps) on 4 vCPUs (Intel Xeon).", "Our DFT code, r²SCAN+rVV10 single point with band energies, 2 runs (4 atoms, 50 k-points): 6 s (bands at 14 k-points) and 8 s (bands at 35 k-points) on 4 vCPUs (Intel Xeon).", "Our DFT code, r²SCAN+rVV10+SOC single point with band energies (4 atoms, 32 k-points, bands at 9 k-points): 12 s on 4 vCPUs (Intel Xeon).", "Our DFT code, r²SCAN+rVV10+SOC single point with band energies (4 atoms, 32 k-points, with a search for the band edges over many further k-points): 4 s on 16 vCPUs (Intel Xeon).", "Together these used 7.1 vCPU-minutes."]}}